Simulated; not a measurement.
{"formula": "Ta4AlC3", "space_group": "P6_3/mmc", "property": "the optical frequencies, with the atoms that move in each", "method": {"name": "lattice dynamics at Γ, starting from the crystal as relaxed in HSE06", "program": "our DFT code", "run_in": "HSE06", "as_run": ["Our DFT code calculated the vibrations at Γ from displacements in HSE06, for the relaxed crystal. No second code here has checked a metal's vibrations in a hybrid."], "in_general": "The harmonic frequencies at the zone centre of the primitive cell are calculated in the ground state's own method and magnetic order, for a metal or an insulator. They leave out the longitudinal shift, anharmonicity and the rest of the zone, so they can't show that a crystal is stable. Against 15 or more crystals' measurements, r²SCAN's and HSE06's highest frequency was typically 2 or 3% off, more if soft. Our DFT code gives the force constants, or VASP the forces on displaced atoms, from which our own scripts take them. The scripts impose the crystal's symmetry and the acoustic sum rule, and find the modes.", "caveats": ["Two forms have this group. This is α, of the Ti₄AlN₃ type, and β is calculated apart."]}, "notes": ["Our DFT code calculated the vibrations at Γ from displacements in HSE06, for the relaxed crystal. No second code here has checked a metal's vibrations in a hybrid."], "structure": {"cell": {"a": 3.119, "c": 24.118}, "sites": [["Ta", "4e", 0, 0, 0.157], ["Ta", "4f", "1/3", "2/3", 0.0551], ["Al", "2c", "1/3", "2/3", 0.25], ["C", "2a", 0, 0, 0], ["C", "4f", "1/3", "2/3", 0.6077]], "relaxed_in": "HSE06", "starting_structure": "a measured one from the Crystallography Open Database"}, "values": {"lowest_optical_vibration_at_Γ_in_cm⁻¹": 41, "highest_vibration_at_Γ_without_the_longitudinal_shift_in_cm⁻¹": 701}, "notes_on_the_results": {"notes": ["Optical vibrations at Γ in cm⁻¹, each with the element that has the largest share of its kinetic energy: 41 (×2, 95% Ta), 60 (95% Ta), 68 (×2, 91% Ta), 84 (×2, 97% Ta), 104 (91% Ta), 121 (×2, 93% Ta), 127 (×2, 96% Ta), 130 (×2, 99% Ta), 133 (×2, 100% Ta), 133 (98% Ta), 180 (×2, 90% Al), 180 (×2, 90% Al), 181 (95% Ta), 193 (100% Ta), 214 (97% Ta), 219 (100% Ta), 336 (92% Al), 338 (91% Al), 571 (×2, 97% C), 571 (×2, 97% C), 628 (95% C), 628 (95% C), 666 (×2, 98% C), 668 (98% C), 669 (98% C), 669 (×2, 97% C), 669 (×2, 98% C), 672 (×2, 97% C), 698 (100% C), 701 (100% C).", "Each element's frequency in cm⁻¹, if one of its atoms moved in every primitive cell, all in step, with the other atoms held, as a root mean square over sites and directions: Ta 153, Al 236 and C 639. That leaves out the forces between an atom and its own copies, the nearest 3.1 Å away, so an atom that moved alone could be far faster. The root mean square of all the frequencies at Γ, with the three acoustic ones as zero, is 415 cm⁻¹."]}, "run_times": {"this_calculation": ["Our DFT code, HSE06 finite-difference Γ-point phonons with their ground state (16 atoms, 512 k-points): 31 min on 32 vCPUs (AMD EPYC)."]}}